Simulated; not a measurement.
{"step": "SiH2I2* → SiH2I* + I*", "covered_by": "F*, 18 in the cell, or 14.5 a nm²", "face": "tetragonal WSi₂(112)", "about": "Part of a network of reactions for the thermal atomic layer deposition of WSi2 on itself. The slab was cut from the crystal at rev-vdW-DF2's lattice (a = 3.226, c = 7.858 Å), and is 8.4 Å thick, with its lowest 57% of atoms held and Si outermost. In rev-vdW-DF2 it had the lowest surface energy of 19 endings of 9 low-index faces that aren't polar, each in its smallest cell, at chemical potentials midway between those of the film's equilibria with its two neighbouring solids. In rev-vdW-DF2's tests of this slab with Cl, CO and an adatom, a finer k-mesh than the energies' moved an energy of adsorption by up to 0.005 eV (0.3%), a wider cell (where the site was the same) by 0.04 eV (2.4%), and more held layers by 0.09 eV (5.5%), where the percentages are of those energies' mean size. Its outer atoms shift off their symmetric places, in patterns that lie within 0.02 eV a cell of one another. The film is taken to be this form of the crystal, though it may grow in another, or be amorphous.", "method": "Plane-wave PAW DFT in our DFT code. rev-vdW-DF2 made the structures and vibrations, from starts that learned potentials proposed, and r²SCAN+rVV10, optB88-vdW and RPBE are single points on those structures. optB88-vdW is close kin to rev-vdW-DF2, so their agreement shows little. RPBE has no dispersion, so it binds large fragments too weakly, to the slab and to each other. A star marks what is adsorbed. Energies are electronic, with no zero-point energy unless they say so. PET-MAD ran with D3 dispersion. The slab is W24Si60, with its lowest 48 atoms held, in a cell of 1.24 nm² by 27.5 Å, with a dipole correction. Its k-mesh is 2×2 shifted for structures and 3×3 for energies, which are extrapolated from a Gaussian smearing of 0.2 eV. Each energy had a search for lower electronic states. rev-vdW-DF2's also tested for a magnet, and the other methods have spin only where it found one. In a bond or a structure the slab's atoms are marked (s) and the layer's (l), and z is from the slab's highest atom under the layer alone. Atoms count as bonded within 1.22 times the sum of their covalent radii plus 0.1 Å, and hollows of different stacking aren't told apart. Wavenumbers are with the slab held still, so by the reduced mass the stretch of a bond to one of its atoms is too low, by up to about half where that atom is much the lighter. The layer is held still too, so the stretch of a heavy atom's bond to one of its light atoms can be several times too low. The layer's copies are spectators, and whatever the equation names is added to them. Every structure has that same count, which stay whole on the slab but are arranged anew, and its energy is taken against the layer alone, as its own search arranged it, which needn't be the lowest way. What is added can squeeze the spectators into the rest of a small cell, which can cost more than on a wide face at this coverage. Only a metal atom that is added, bare or in a complex, may bond to spectators, and not if one of its ligands is their like. Any other bond to one counts as another species, and so as another step. Whether such a layer would form, or last at a process's temperature, isn't tested here. Each reactant and product is at its lowest found, in a cell of its own with the whole layer. But SiH2I2* was sought by landing the free molecule, so a lower form may lie behind a barrier. A path may pass through such a form, and the values still count from the given one.", "the_layer_alone_in_rev-vdW-DF2": {"copies_by_their_bonds": {"F to 1 Si": 12, "F to 1 Si and 1 W": 4, "F to 2 Si": 2}, "it_rebuilds_the_face": "It moves atoms of the slab by up to about 1.5 Å."}, "search": "The learned potential PET-MAD began 36 scans and 80 guesses with the bonds half made, tried tops in 64 further arrangements of the spectators, and refined the lowest.", "known_errors": ["Against 15 barriers of small molecules on Ru, Rh, Ir and NiAl, derived from measurements (three are those of functionals that match molecular beams, one of them RPBE), the mean absolute error was 0.41 eV (46% of the mean size) in rev-vdW-DF2, 0.50 (55%) in r²SCAN+rVV10, 0.35 (39%) in optB88-vdW and 0.16 (18%) in RPBE. On average rev-vdW-DF2 put the 7 from the gas 0.56 eV (77%) too low, the 5 splittings on the surface 0.29 eV (31%) too low and the 3 recombinations 0.28 eV (22%) too high. In rev-vdW-DF2, 29 differences between them of over 0.2 eV (0.87 on average) were 58% off, and 86% had the right sign. So rev-vdW-DF2 missed our pass mark (0.2 eV and 25%, with differences under 50% off and 85% right in sign). RPBE met it. Trends between faces are barely tested. No measured case had a halogen, a precursor or a large ligand, or was on Mo or a silicide.", "That check is of clean faces. Among spectators only two values were checked, water's binding among O on Ru and CO's barrier to burning among O on Rh (with 0.44 of a layer, against the measured 0.5), and the mean absolute error was 0.18 eV (20% of the mean size) in rev-vdW-DF2, 0.33 (37%) in r²SCAN+rVV10, 0.18 (21%) in optB88-vdW and 0.27 (30%) in RPBE. These are too few for a pass.", "A lower arrangement may exist. A fragment that is no step's reactant has seldom had such a start.", "Of 161 random states and tops on covered faces, a search twice as long from another seed found one lower by over 0.1 eV for 29 (18%), by 1.12 eV at most, and only a higher one for 25. It found one for 1 of the 2 that had none.", "In 14 random cases with no spin in the narrower cells, VASP's r²SCAN+rVV10 gave the saddles' heights over their two ends within 0.008 eV of this program's on average (1.0% of their mean size), and 0.04 eV at worst."], "outcome": "Its barrier is unknown, which doesn't show that the step is slow. The search with the potential found no path from these reactants to these products. That may mean that the layer leaves it no room or reacts with it, or only that the search failed.", "reaction_energy_eV": {"covered": {"r²SCAN+rVV10": 0.42, "optB88-vdW": 0.55, "RPBE": 1.48, "signs": "agree"}, "clean": {"rev-vdW-DF2": -1.4, "r²SCAN+rVV10": -1.54, "optB88-vdW": -1.41, "RPBE": -1.44}}, "doubts": ["Some of these results are doubtful; see the notes after them."], "notes_on_the_results": {"doubts": ["SiH2I2*, with the layer, moves an atom of the slab by about 1.45 Å, so it doesn't simply lie on the face as that was cut.", "I*, with the layer, moves an atom of the slab by about 1.53 Å, so it doesn't simply lie on the face as that was cut.", "In rev-vdW-DF2 2 of 4 starts of I* didn't stay as they were. The lowest of those moved an atom of the surface by 2.1 Å, 0.33 eV below the given state, which may be short-lived.", "SiH2I*, with the layer, moves an atom of the slab by about 1.98 Å, so it doesn't simply lie on the face as that was cut.", "In rev-vdW-DF2 1 of 5 starts of SiH2I* on the clean face didn't stay as they were. The lowest of those became SiH2* + I*, 0.48 eV below the given state, which may be short-lived."]}, "run_times": ["a search for a fragment's layers with the learned potential PET-MAD (113 atoms): 4,293 s on 16 vCPUs (AMD EPYC).", "anneals by molecular dynamics, and relaxations with a learned potential, and not DFT (102 atoms): 101 s on one shared H100.", "relaxations with a learned potential, and not DFT (102 atoms): 2 s on one shared H100.", "rev-vdW-DF2 relaxation of a slab in our DFT code, 4 runs (102 atoms): 96 to 160 s each on 16 vCPUs (AMD EPYC).", "rev-vdW-DF2 single point on a slab in our DFT code, with a search for lower electronic states (102 atoms): 266 s on 16 vCPUs (AMD EPYC).", "a search for a fragment's poses with the learned potential PET-MAD (89 atoms): 413 s on 16 vCPUs (AMD EPYC).", "a search for a step's saddles with the learned potential PET-MAD, 2 runs (89 to 107 atoms): 1,742 to 4,577 s each on 16 vCPUs (AMD EPYC, Intel Xeon).", "a search for a fragment's poses among spectators with the learned potential PET-MAD (107 atoms): 1,628 s on 16 vCPUs (Intel Xeon)."]}